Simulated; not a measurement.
{"material": "A free film of rutile (P4₂/mnm) TiO2 with (110) faces, 6 layers of cations thick, in a 2×1 cell, at its crystal's own lattice, bare, doped with 1 × (2 La for Ti and 1 O vacancy) in the cell", "series": ["A free film of a compound in the phase rutile (P4₂/mnm) with (110) faces, 6 layers of cations thick, in a 2×1 cell, at its crystal's own lattice, bare, doped with 1 × (2 La for the host's cation and 1 O vacancy) in the cell. What changes is the compound.", "A free film of rutile (P4₂/mnm) TiO2 with (110) faces, 6 layers of cations thick, in a 2×1 cell, at its crystal's own lattice, bare, doped with 1 × (a dopant's neutral group) in the cell. What changes is the dopant.", "A free film of TiO2, 6 layers of cations thick, with 4 in each, at its crystal's own lattice, doped with 1 × (2 La for Ti and 1 O vacancy) in the cell. What changes is the phase and its face."], "method": "Plane-wave PAW DFT in VASP 6.6.1, with static nuclei and a 600 eV cutoff, on a neutral periodic film of Ti22La2O47 with 14 Å of vacuum and a dipole correction. It was cut from the crystal's r²SCAN+rVV10 structure (indexed on a cell of 4.584, 4.584 and 2.951 Å at 90.0°, 90.0° and 90.0°), with a face of 5.901 × 6.483 Å at 90.0°. Energies are on a 2×1 k-mesh that is shifted off Γ. Levels are on a 2×2 one with Γ, which can miss a band's edge, and so are HSE06's energies, as differences from r²SCAN+rVV10's. One-shot HSE06 is HSE06's energy and levels on r²SCAN+rVV10's orbitals, without self-consistency. There is no vibrational energy, substrate or electrode. The cell has 24 cation sites, 4 in each layer, so the dopants aren't dilute. At each depth the learned potential PET-MAD, with an electrostatic term of ours, searched their sites and surroundings, from the undoped film's r²SCAN+rVV10 structure. The dopants stay in the named layers of cations, or for an anion beside them, and anything that only balances their charge may lie about a layer further. The middle is only 2 layers under a face's, so it isn't the bulk. It is both central layers, which dopants may share, so the sign of the vacuum's step there can depend on which the search took. r²SCAN+rVV10 relaxed the lowest few, with every atom free and steps from PET-MAD, and the other functionals' values are single points on the lowest that keeps the phase, or failing that the lowest. For the solution energy the undoped film takes up 2 cations of hexagonal La2O3 and gives off 2 cations of rutile TiO2. By our own mark, a doped film keeps its phase if the bonds of the half of its cations that lie furthest from the dopants are, as vectors, within 0.16 Å of the undoped film's on average.", "known_errors": ["r²SCAN+rVV10's segregation energies, against 4 estimated from annealed surfaces (Y in ZrO2 and Al2O3, Ca in MgO and Mg in Al2O3): 143% off on average (our mark is 50%), and 3 are too large in size; 4 of 4 have the right sign. This missed our marks. Their trends across dopants, and the solution energies, are unchecked.", "The crystals' ionisation energies in HSE06, one-shot or self-consistent, against 9 from photoemission on oxides and GaN: 7% off on average (our mark is 10%), and 3 are too large in size; the changes between them are 71% off (mark 50%), and 24 of 27 go the right way. This missed our marks.", "A search with twice the effort, from another seed, found a lower form, by over 0.05 eV a cell, in 3 of 35 of the dopants' depths that keep their phase. The largest gain was 1.05 eV a cell, or 70% of their mean solution energy.", "In PBEsol, Quantum ESPRESSO's energies for each area differ from VASP's by 1.1% on average, in 82 of our bare films.", "On average over the 83 of our bare TiO2 films that had both, one-shot HSE06 differs from self-consistent HSE06 by 1.2% in the energy for each area, -0.04 eV (-0.4%) in the ionisation energy and +0.40 eV (+10.1%) in the gap.", "All these functionals put the anatase, brookite and α-PbO₂-type crystals under rutile, but calorimetry has the first two 27 and 7 meV per cation over it (Ranade et al., 2002), so comparisons of TiO2's phases are biased against rutile.", "A dopant's own empty level may be further off. One-shot gaps are wider than self-consistent ones by 10% in TiO2, 32% in CeO2, and within 5% of them in our other compounds that had both.", "A doped film often has several nearly tied forms, and which is lowest can change the vacuum's step by 1 eV, or as much as its whole size."], "doubts": ["Some of these results are doubtful; see the notes after them."], "thickness_at_the_crystal's_density_nm": 1.94, "segregation_energy_eV_per_La": {"about": "The film's energy with the dopants there, over that with them in its middle.", "in the top layer": {"r²SCAN+rVV10": -0.47, "r²SCAN": -0.304, "PBEsol": -0.254, "LDA": -0.44, "one-shot HSE06": -0.215, "methods_agree_on_the_sign": "yes"}, "in the second layer": {"r²SCAN+rVV10": -0.159, "r²SCAN": -0.092, "PBEsol": -0.083, "LDA": -0.144, "one-shot HSE06": -0.047, "methods_agree_on_the_sign": "yes"}}, "about_the_edges": "Against the vacuum beside each face. The film's own edges are its last filled and first empty levels, wherever in the film they lie.", "the_undoped_film's_own_edges_eV": {"r²SCAN+rVV10": {"top": {"ionisation_energy": 7.62, "electron_affinity": 5.25}, "bottom": {"ionisation_energy": 7.62, "electron_affinity": 5.26}, "gap": 2.36}, "one-shot HSE06": {"top": {"ionisation_energy": 8.31, "electron_affinity": 4.34}, "bottom": {"ionisation_energy": 8.31, "electron_affinity": 4.35}, "gap": 3.97}}, "about_the_sites": "Coordinations are Hoppe's effective ones, with their weighted bond lengths, and charges are Bader's. A vacancy's place is the undoped film's O site that is left over when the others are paired with the doped film's anions. Those often move so that two or more sites share the vacancy, and another of them, a few Å away, could then as well have been given.", "with_the_dopants": {"in the top layer": {"search": "PET-MAD relaxed 801 starts, of which 0 left the phase, and r²SCAN+rVV10 relaxed 5. Of PET-MAD's starts, 5 came from the forms that like dopants or hosts take. The others ended +0.19, +0.19, +0.19 and +0.41 eV from this one.", "r²SCAN+rVV10_change_in_the_bonds_far_from_them_A": 0.02, "that_change_in_each_layer_from_the_top_A": [1.31, 0.27, 0.07, 0.03, 0.02, 0.01], "solution_energy_eV_per_La": {"r²SCAN+rVV10": 0.245, "r²SCAN": 0.239, "PBEsol": 0.189, "LDA": 0.189, "one-shot HSE06": 0.157, "methods_agree_on_the_sign": "yes"}, "change_from_the_undoped_film_in_the_top's_vacuum_over_the_bottom's_eV": {"r²SCAN+rVV10": -0.23, "r²SCAN": -0.23, "PBEsol": -0.24, "LDA": -0.25}, "the_film's_own_edges_eV": {"r²SCAN+rVV10": {"top": {"ionisation_energy": 7.42, "electron_affinity": 5.06}, "bottom": {"ionisation_energy": 7.65, "electron_affinity": 5.29}, "gap": 2.36}, "one-shot HSE06": {"top": {"ionisation_energy": 8.11, "electron_affinity": 4.15}, "bottom": {"ionisation_energy": 8.33, "electron_affinity": 4.37}, "gap": 3.96}}, "r²SCAN+rVV10_sites": [{"what": "La", "depth_under_the_top_layer_A": 0.6, "coordination": 7.0, "bond_A": 2.448, "bader_charge_e": 2.19}, {"what": "La", "depth_under_the_top_layer_A": -0.8, "distances_to_those_before_A": [3.73], "coordination": 5.4, "bond_A": 2.42, "bader_charge_e": 2.17}, {"what": "O vacancy", "depth_under_the_top_layer_A": 0.06, "distances_to_those_before_A": [0.68, 3.78]}]}, "in the second layer": {"search": "PET-MAD relaxed 801 starts, of which 1 left the phase, and r²SCAN+rVV10 relaxed 3. Of PET-MAD's starts, 5 came from the forms that like dopants or hosts take. The others ended +0.00 and +0.02 eV from this one.", "r²SCAN+rVV10_change_in_the_bonds_far_from_them_A": 0.04, "that_change_in_each_layer_from_the_top_A": [0.23, 1.14, 0.25, 0.1, 0.02, 0.01], "solution_energy_eV_per_La": {"r²SCAN+rVV10": 0.557, "r²SCAN": 0.451, "PBEsol": 0.361, "LDA": 0.484, "one-shot HSE06": 0.325, "methods_agree_on_the_sign": "yes"}, "change_from_the_undoped_film_in_the_top's_vacuum_over_the_bottom's_eV": {"r²SCAN+rVV10": 0.03, "r²SCAN": 0.03, "PBEsol": 0.06, "LDA": 0.06}, "the_film's_own_edges_eV": {"r²SCAN+rVV10": {"top": {"ionisation_energy": 7.73, "electron_affinity": 5.3}, "bottom": {"ionisation_energy": 7.7, "electron_affinity": 5.28}, "gap": 2.43}, "one-shot HSE06": {"top": {"ionisation_energy": 8.42, "electron_affinity": 4.39}, "bottom": {"ionisation_energy": 8.39, "electron_affinity": 4.36}, "gap": 4.03}}, "r²SCAN+rVV10_sites": [{"what": "La", "depth_under_the_top_layer_A": 2.59, "coordination": 6.9, "bond_A": 2.464, "bader_charge_e": 2.15}, {"what": "La", "depth_under_the_top_layer_A": 4.74, "distances_to_those_before_A": [3.84], "coordination": 6.8, "bond_A": 2.447, "bader_charge_e": 2.2}, {"what": "O vacancy", "depth_under_the_top_layer_A": 3.92, "distances_to_those_before_A": [1.35, 3.05]}]}, "in the middle": {"search": "PET-MAD relaxed 836 starts, of which 9 left the phase, and r²SCAN+rVV10 relaxed 3. Of PET-MAD's starts, 7 came from the forms that like dopants or hosts take. The others ended +0.01 and +0.17 eV from this one.", "r²SCAN+rVV10_change_in_the_bonds_far_from_them_A": 0.04, "that_change_in_each_layer_from_the_top_A": [0.02, 0.05, 0.52, 1.09, 0.12, 0.02], "solution_energy_eV_per_La": {"r²SCAN+rVV10": 0.715, "r²SCAN": 0.543, "PBEsol": 0.443, "LDA": 0.628, "one-shot HSE06": 0.373, "methods_agree_on_the_sign": "yes"}, "change_from_the_undoped_film_in_the_top's_vacuum_over_the_bottom's_eV": {"r²SCAN+rVV10": -0.53, "r²SCAN": -0.53, "PBEsol": -0.52, "LDA": -0.52}, "the_film's_own_edges_eV": {"r²SCAN+rVV10": {"top": {"ionisation_energy": 7.36, "electron_affinity": 5.19}, "bottom": {"ionisation_energy": 7.89, "electron_affinity": 5.72}, "gap": 2.17}, "one-shot HSE06": {"top": {"ionisation_energy": 8.05, "electron_affinity": 4.28}, "bottom": {"ionisation_energy": 8.58, "electron_affinity": 4.81}, "gap": 3.78}}, "r²SCAN+rVV10_sites": [{"what": "La", "depth_under_the_top_layer_A": 11.59, "coordination": 8.5, "bond_A": 2.517, "bader_charge_e": 2.2}, {"what": "La", "depth_under_the_top_layer_A": 7.88, "distances_to_those_before_A": [3.82], "coordination": 5.6, "bond_A": 2.38, "bader_charge_e": 2.18}, {"what": "O vacancy", "depth_under_the_top_layer_A": 10.42, "distances_to_those_before_A": [3.25, 3.61]}]}}, "r²SCAN+rVV10_structure_with_the_dopants_in_the_top_layer": {"cell_A": [[5.901, 0.0, 0.0], [0.0, 6.483, 0.0], [0.0, 0.0, 34.1]], "fractional_positions": {"O": "0.7400 0.3402 0.7944; 0.9698 0.7643 0.7614; 0.5254 0.7462 0.7605; 0.2426 0.3724 0.7243; 0.7827 0.3876 0.7189; 0.5060 0.0247 0.6893; 0.9965 0.0285 0.6876; 0.0110 0.5716 0.6614; 0.4921 0.5706 0.6602; 0.2327 0.2547 0.6354; 0.7621 0.2513 0.6335; 0.2560 0.8618 0.6271; 0.7409 0.8622 0.6254; 0.5064 0.5408 0.5872; 0.9974 0.5562 0.5869; 0.0014 0.0666 0.5699; 0.4999 0.0747 0.5687; 0.2532 0.7609 0.5316; 0.7489 0.7614 0.5311; 0.2493 0.3678 0.5294; 0.7530 0.3673 0.5289; 0.0009 0.0616 0.4944; 0.5008 0.0624 0.4943; 0.5007 0.5674 0.4719; 0.0014 0.5699 0.4718; 0.7506 0.2609 0.4357; 0.2508 0.2609 0.4356; 0.7500 0.8723 0.4350; 0.2516 0.8724 0.4350; 0.5007 0.5659 0.3974; 0.0005 0.5656 0.3972; 0.5007 0.0680 0.3773; 0.0005 0.0676 0.3771; 0.2505 0.7654 0.3390; 0.7505 0.7654 0.3390; 0.2506 0.3687 0.3387; 0.7506 0.3687 0.3387; 0.5005 0.0668 0.3023; 0.0006 0.0668 0.3023; 0.5005 0.5681 0.2803; 0.0005 0.5681 0.2803; 0.7505 0.2563 0.2398; 0.2504 0.2563 0.2398; 0.7505 0.8798 0.2397; 0.2504 0.8798 0.2397; 0.0004 0.5678 0.2056; 0.5004 0.5678 0.2056", "Ti": "0.7560 0.5557 0.7629; 0.0434 0.3122 0.6900; 0.5032 0.0668 0.6392; 0.7317 0.5550 0.6288; 0.9944 0.0261 0.6256; 0.2484 0.5534 0.6182; 0.7434 0.0657 0.5337; 0.2571 0.0655 0.5334; 0.9994 0.5645 0.5278; 0.5017 0.5645 0.5267; 0.0004 0.0658 0.4402; 0.5005 0.0665 0.4383; 0.2488 0.5664 0.4321; 0.7507 0.5664 0.4320; 0.2497 0.0655 0.3434; 0.7515 0.0655 0.3434; 0.5005 0.5659 0.3338; 0.0005 0.5659 0.3337; 0.5004 0.0680 0.2498; 0.0004 0.0680 0.2497; 0.2505 0.5682 0.2366; 0.7504 0.5682 0.2366", "La": "0.7289 0.0600 0.7529; 0.2508 0.7509 0.7118"}}, "notes_on_the_results": {"doubts": ["PET-MAD hasn't shown that the film with the dopants in the second layer returns to its phase with the host's own atoms put back, so its values may include a lasting rearrangement of the host.", "PET-MAD hasn't shown that the film with the dopants in the middle returns to its phase with the host's own atoms put back, so its values may include a lasting rearrangement of the host.", "With the dopants in the middle, the film is 1.3 Å thicker than undoped, so the values that count from there include that swelling, and needn't hold for dilute dopants."]}, "run_times": ["a crystal's r²SCAN+rVV10 relaxation in VASP, with steps from PET-MAD, 3 runs (5 to 6 atoms): 218 to 442 s each on 8 vCPUs (AMD EPYC, Intel Xeon).", "a search of the faces with the learned potential PET-MAD, 4 runs (36 to 72 atoms): 146 to 462 s each on 16 vCPUs (AMD EPYC).", "a film's r²SCAN+rVV10 relaxation in VASP, with steps from PET-MAD, 35 runs (36 to 72 atoms): 1,017 to 6,427 s each on 16 vCPUs (AMD EPYC, Intel Xeon).", "a crystal's r²SCAN+rVV10 relaxation in VASP, with steps from PET-MAD, 2 runs (12 to 24 atoms): 394 to 976 s each on 16 vCPUs (AMD EPYC, Intel Xeon).", "a search of the dopants' sites with the learned potential PET-MAD, 12 runs (71 atoms): 314 to 714 s each on 32 vCPUs (AMD EPYC, Intel Xeon).", "a search of the dopants' sites with the learned potential PET-MAD, 4 runs (71 atoms): 84 to 145 s each on 8 vCPUs (AMD EPYC, Intel Xeon).", "a film's single points in VASP, in r²SCAN+rVV10, r²SCAN, PBEsol and the LDA, with Bader's charges by critic2, 4 runs (71 to 72 atoms): 2,126 to 3,639 s each on 16 vCPUs (AMD EPYC, Intel Xeon).", "a film's one-shot HSE06 single point in VASP, after one in r²SCAN+rVV10, 4 runs (71 to 72 atoms): 2,162 to 2,878 s each on 16 vCPUs (AMD EPYC, Intel Xeon).", "a crystal's single points in VASP, in r²SCAN+rVV10, r²SCAN, PBEsol and the LDA, with Bader's charges by critic2, 3 runs (5 to 12 atoms): 165 to 297 s each on 8 vCPUs (AMD EPYC).", "a crystal's one-shot HSE06 single point in VASP, after one in r²SCAN+rVV10, 3 runs (5 to 12 atoms): 133 to 351 s each on 8 vCPUs (AMD EPYC)."]}